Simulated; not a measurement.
{"formula": "Co", "space_group": "P6_3/mmc", "property": "the elastic constants, and the bulk, shear and Young's moduli", "method": {"name": "small strains, starting from the crystal as relaxed in MS2", "program": "VASP 6.6.1", "run_in": "MS2", "as_run": ["VASP strained the relaxed crystal, in MS2."], "in_general": "The cell is strained slightly along each independent direction, its atoms are relaxed, and the elastic constants are read from the stresses, in the ground state's own method and magnetic order. The moduli are Hill's means for a dense polycrystal at 0 K. They say how a perfect crystal gives at first, and nothing of when it yields or breaks. Our DFT code, VASP or ABINIT gives the forces and stresses, and our own scripts fit the constants to them. Outside our DFT code they also relax the atoms, and they correct VASP's stress for its cutoff."}, "notes": ["VASP strained the relaxed crystal, in MS2."], "structure": {"cell": {"a": 2.464, "c": 4.08}, "sites": [["Co", "2c", "1/3", "2/3", 0.25]], "relaxed_in": "MS2", "starting_structure": "a measured one from the Crystallography Open Database"}, "values": {"bulk_modulus_in_GPa": null, "shear_modulus_in_GPa": null, "Young's_modulus_in_GPa": null}, "notes_on_the_results": {"notes": ["Stiffness: no result. A strained cell's calculation didn't finish."]}, "run_times": {"this_calculation": ["The learned potential PET-OMat, finite-difference Hessian to precondition DFT's relaxation, 2 runs (4 atoms): 9 to 12 s each on 4 vCPUs (Intel Xeon).", "VASP, MS2 relaxation in a fixed cell for the elastic constants (4 atoms, 8,100 k-points, spin-polarised, 5 steps): 2.7 h on 32 vCPUs (AMD EPYC).", "VASP, MS2 relaxation in a fixed cell for the elastic constants, unfinished (4 atoms, 8,100 k-points, spin-polarised): 5.0 h on 32 vCPUs (AMD EPYC).", "Together these used 247 vCPU-hours."]}}